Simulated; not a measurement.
{"formula": "(CS2)(S12)", "space_group": "R-3m", "property": "orbital make-up of the electronic states", "method": {"name": "r²SCAN+rVV10, with Löwdin's projections of the states", "program": "our DFT code", "known_error": "In our tests on 61 crystals, our DFT code and VASP agreed within 0.05 eV on a centre and 1 point on a share nine times in ten, but another choice of orbitals often changes a share by 10 to 60% of itself, and typically moves a centre by 0.1 eV, or by 0.3 for an early metal's d and 0.7 for a metal's p."}, "notes": ["Our DFT code projects the states on free atoms' orbitals, made orthogonal by Löwdin's method, and our own script averages over energy, so counts and shares are approximate.", "A shell's centre is the mean energy of the middle 80% of its filled states, over all its element's atoms, and its marks are the means around their 10% and 90% points. Its count includes its share of the bonds, so a formally empty shell has one too.", "Energies are from the valence-band top, and states are counted down to −17 eV. A shell may have gaps between its marks, so its centre is a mean and needn't be a level. Weight in a distant band can pull a mark far out, and the centre too.", "The shares of the highest filled and the lowest empty state are means over any states that are degenerate with them. Those within 0.3 eV can differ, since a flatter band nearby can outweigh that state.", "The rest of the states lies in shells that aren't named, such as most elements' outer s, or in no orbital, as between the atoms.", "The remaining notes are on the crystal's structure and ground state.", "In a crystal of molecules, the gap in r²SCAN+rVV10 was typically 35 to 45% narrower than by G₀W₀ in our tests."], "values": {"filled_shells": {"C 2p": {"electrons_per_atom": 3.1, "centre_eV": null, "lower_mark_eV": null, "upper_mark_eV": -3.7}, "S 3p": {"electrons_per_atom": 4.1, "centre_eV": -3.21, "lower_mark_eV": -8.9, "upper_mark_eV": -0.5}}, "shares_within_0.3_eV_of_the_valence_band_top_percent": {"S 3p": 95, "the rest": 5}, "shares_within_0.3_eV_of_the_conduction_band_bottom_percent": {"S 3p": 63, "C 2p": 19, "the rest": 18}, "shares_of_the_highest_filled_state_percent": {"S 3p": 94, "C 2p": 1, "the rest": 5}, "shares_of_the_lowest_empty_state_percent": {"S 3p": 72, "the rest": 27}}, "structure": {"cell": {"a": 10.688, "c": 11.537}, "sites": [["C", "3a", 0, 0, 0], ["S", "6c", 0, 0, 0.1347], ["S", "18g", 0.3091, 0, 0.5], ["S", "18h", 0.1299, 0.8701, 0.5991]], "relaxed_in": "r²SCAN+rVV10", "starting_structure": "a measured one from the Crystallography Open Database"}, "ground_state": {"method": "r²SCAN+rVV10", "program": "our DFT code", "energy_above_hull_meV_per_atom": 65, "magnetic_order": "none"}, "notes_on_the_results": {"notes": ["Part of C 2p lies far down, among the s bands, which pull its lower mark down to −14.1 eV, and can pull its centre too, which comes out at −6.25 eV, so neither is given as a value."]}, "run_times": {"this_property": ["Our DFT code, r²SCAN+rVV10 single point with density of states (15 atoms, 4×4×4 k-mesh, 8×8×8 k-mesh for the density of states): 15 s on 16 vCPUs (AMD EPYC)."]}}